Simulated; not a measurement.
{"formula": "Li2BeBr4", "space_group": "I-42m", "property": "spin–orbit splittings at the band edges", "method": {"name": "r²SCAN with spin–orbit coupling", "program": "dft", "known_error": "In our tests on 11 semiconductors with no atom heavier than tellurium, r²SCAN's split-off energies were typically 5% under the measured ones (in Carrier and Wei, arXiv:cond-mat/0403409), while its gaps are usually too narrow, and its spin splittings have had only one test against measurement (Sakano et al., arXiv:1205.3005)."}, "notes": ["The bands, and so the gap, were made self-consistent with spin–orbit coupling, with no atom moved.", "The remaining notes are on the crystal's structure and ground state.", "The gap of a halide in r²SCAN+rVV10 is typically 25 to 35% too narrow, by our tests."], "structure": {"cell": {"a": 5.86, "c": 10.327}, "sites": [["Li", "4d", 0, 0.5, 0.25], ["Be", "2a", 0, 0, 0], ["Br", "8i", 0.2225, 0.2225, 0.1151]], "relaxed_in": "r²SCAN+rVV10", "starting_structure": "a calculated one from the Alexandria database"}, "values": {"r²SCAN_gap_without_the_coupling_eV": 5.86, "r²SCAN_gap_with_the_coupling_eV": 5.78, "valence_top_at": "Γ", "conduction_bottom_at": "Γ", "valence_spin_splitting_meV": 5, "valence_spin_splitting_coefficient_α_eV_Å": 0.11, "conduction_spin_splitting_meV": 0, "conduction_spin_splitting_coefficient_α_eV_Å": "under 0.05"}, "ground_state": {"method": "r²SCAN+rVV10", "program": "dft", "energy_above_hull_meV_per_atom": 17, "magnetic_order": "none"}, "notes_on_the_results": {"notes": ["Without the coupling, neither edge is a threefold level that lies clear of the other bands, so no split-off energy is given.", "Spins at the valence edge: the band's two branches lie 4.9 meV apart. The edge lies 0.026 Å⁻¹ from Γ, where time reversal makes them meet, and under 1 meV higher than the band there. Near Γ they part by 2αk, with a linear coefficient α of 0.11 eV Å across [0 0 1] and next to nothing along it. The spins turn the opposite way to k as k goes round the point, in Dresselhaus's pattern. Their component along any one axis makes up at most 50% of their squared length, with each direction of k weighted by its splitting squared. Rashba's pattern makes up 0% of the spins' squared length, with the same weights.", "Spins at the conduction edge: the band's two branches lie within 1 meV of each other. Near Γ they have no splitting that is linear in k, or one with a coefficient under 0.05 eV Å.", "The remaining notes are on the crystal's structure and ground state.", "The crystal lies 17 meV per atom above another structure of this formula, one built by analogy in space group Pnma."]}, "run_times": {"this_property": ["r²SCAN single point, 2 runs (7 atoms): 6 s (75 k-points) and 8 s (245 k-points) on 4 vCPUs (Intel Xeon).", "r²SCAN single point with band energies, 2 runs (7 atoms, 75 k-points): 8 s (bands at 16 k-points) and 9 s (bands at 39 k-points) on 4 vCPUs (Intel Xeon).", "r²SCAN+SOC single point with band energies (7 atoms, 75 k-points, with a search for the band edges over many further k-points): 26 s on 16 vCPUs (Intel Xeon).", "Together these used 9.0 vCPU-minutes."]}}